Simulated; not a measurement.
{"formula": "InO2H", "space_group": "Pnnm", "property": "relaxed structure and formation energy", "method": {"name": "r²SCAN", "program": "dft", "known_error": "On oxides and halides in our tests, it missed measured formation enthalpies by 0.07 eV per atom and volumes by 1% on average. Its competing phases and elements may have used any of our builds. Put on one zero, their energies agreed within 0.13 meV per atom in nine of ten, but about one magnetic run in fifty ended in another state."}, "notes": ["A learned potential took the relaxation's first steps, and DFT finished it. No distortion of lower symmetry was looked for, except any that an order of spins or orbitals brings, so the crystal may be unstable against one.", "The hull is built from a list of measured and predicted phases of these elements, in the same method. Most of those were relaxed by a learned potential and then loosely by DFT, which in a few left the potential's cell as it was.", "The formation energy leaves out zero-point energy, which matters with so much hydrogen.", "The formation energy is relative to tetragonal In, O₂ molecules and H₂ molecules.", "A real form can lie above another if it is made at high pressure or temperature. DFT can also misrank two forms, as r²SCAN puts rutile above anatase, and hcp Co above bcc.", "The gap in r²SCAN is typically 20 to 30% too narrow, by our tests."], "structure": {"cell": {"a": 4.519, "b": 5.272, "c": 3.286}, "sites": [["In", "2a", 0, 0, 0], ["O", "4g", 0.2203, 0.3692, 0], ["H", "2c", 0, 0.5, 0]], "relaxed_in": "r²SCAN", "before_relaxation": {"source": "a calculated one from the Materials Project", "space_group": "Pnnm", "cell": {"a": 4.524, "b": 5.281, "c": 3.289}, "sites": [["In", "2a", 0, 0, 0], ["O", "4g", 0.2203, 0.3694, 0], ["H", "2c", 0, 0.5, 0]]}}, "values": {"formation_energy_eV_per_atom": -1.558, "energy_above_hull_meV_per_atom": 17, "cohesive_energy_eV_per_atom": 4.16, "band_gap_eV": 2.68, "gap_is_direct": true, "least_direct_gap_eV": 2.68, "density_g_per_cm3": 6.27, "volume_Å3_per_atom": 9.79, "magnetic_order": "none", "dimensions_of_bonding": 3, "is_polar": false, "nearest_neighbours_Å": {"O–H": 1.21, "In–O": 2.18}, "neighbours": {"In": "6 O (4 at 2.18 and 2 at 2.19 Å) [InO₆ octahedron, angles 82 to 98°]", "O": "1 H at 1.21 Å and 3 In (2 at 2.18 and 1 at 2.19 Å)", "H": "2 O at 1.21 Å (180° apart)"}, "shortest_distances_of_other_pairs_Å": {"In–In": 3.29}, "lowest_mixture_of_other_formulas": [{"formula": "In(OH)3", "space_group": "R-3", "share_of_atoms": 0.583, "formation_energy_eV_per_atom": -1.374, "structure_is_from": "the Materials Project"}, {"formula": "In2O3", "space_group": "Ia-3", "share_of_atoms": 0.417, "formation_energy_eV_per_atom": -1.851, "structure_is_from": "the Materials Project"}], "energy_above_that_mixture_meV_per_atom": 14}, "measured": ["Measured at an unlisted temperature, in space group Pmn2_1: a = 3.270 Å, b = 4.560 Å and c = 5.260 Å (Acta Chemica Scandinavica 24, 1662, 1970; COD 1527723). The relaxed volume is 0.2% smaller. The relaxed crystal is more symmetric than the measured one: its cell's shape differs by strains of up to 0.8%, and its atoms are displaced by up to 0.19 Å.", "The measured optical gap is 3.7 eV, at an unstated temperature, by diffuse reflectance, on a powder, for the crystal whose published structure has space group Pmn2_1 (Nekouei et al., Chemical Engineering Journal, 2022).", "Measured on InOOH (phase not stated): band gap 3.7 eV.", "Measured on InOOH (Pmn21): density 6.25 g/cm³ (X-ray density).", "Measured on InHO2 (Pmn21): volume 9.80 Å³/atom (diffraction)."], "notes_on_the_results": {"notes": ["Through its 6 O, In shares edges with 2 In, and corners with 8 In (In–O–In 123°).", "The crystal lies 17 meV per atom above another structure of this formula, a measured one (COD 1527723) in space group Pmn2_1. That structure has a formation energy of −1.575 eV per atom and 10.0 Å³ per atom, and is listed with 8 atoms in its primitive cell. On its own mesh of k-points, that structure's gap is 2.5 eV in r²SCAN.", "The relaxed crystal is itself among the listed phases, one from the Materials Project, and the Materials Project or the COD lists a sample in its space group.", "No moments survive from a start with parallel spins.", "The band gap is direct, at Γ."]}, "run_times": {"relaxation_and_ground_state": ["The learned potential PET-MAD, first guess at the structure, which DFT may not use (8 atoms): 11 s on 4 vCPUs (Intel Xeon).", "r²SCAN single point, 2 runs (8 atoms): 8 s (120 k-points, spin-polarised) and 8 s (480 k-points) on 4 vCPUs (AMD EPYC).", "r²SCAN relaxation (8 atoms, 120 k-points, 5 steps): 8 s on 4 vCPUs (AMD EPYC).", "r²SCAN single point with band energies, 2 runs (8 atoms, 120 k-points): 6 s (bands at 14 k-points) and 10 s (bands at 145 k-points) on 4 vCPUs (AMD EPYC).", "Together these used 3.4 vCPU-minutes."]}}